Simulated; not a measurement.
{"formula": "Sc(BH4)3", "space_group": "Fm-3c", "property": "spin–orbit splittings at the band edges", "method": {"name": "r²SCAN with spin–orbit coupling", "program": "dft", "known_error": "In our tests on 11 semiconductors with no atom heavier than tellurium, r²SCAN's split-off energies were typically 5% under the measured ones (in Carrier and Wei, arXiv:cond-mat/0403409), while its gaps are usually too narrow, and its spin splittings have had only one test against measurement (Sakano et al., arXiv:1205.3005)."}, "notes": ["The bands, and so the gap, were made self-consistent with spin–orbit coupling, with no atom moved.", "The crystal has an inversion, which with time reversal keeps every level twofold, so no band's spins are split.", "The remaining notes are on the crystal's structure and ground state.", "The gap in r²SCAN is typically 20 to 30% too narrow, by our tests."], "structure": {"cell": {"a": 10.419}, "sites": [["Sc", "8b", 0, 0, 0], ["B", "24c", 0.25, 0, 0], ["H", "96i", 0, 0.0974, 0.1848]], "relaxed_in": "r²SCAN", "starting_structure": "a calculated one from the Alexandria database"}, "values": {"r²SCAN_gap_without_the_coupling_eV": 3.97, "r²SCAN_gap_with_the_coupling_eV": 3.96, "valence_top_at": "Γ", "conduction_bottom_at": "Γ", "valence_split_off_energy_eV": 0.006, "valence_spin_splitting_meV": 0, "valence_spin_splitting_coefficient_α_eV_Å": 0, "conduction_split_off_energy_eV": 0.014, "conduction_spin_splitting_meV": 0, "conduction_spin_splitting_coefficient_α_eV_Å": 0}, "ground_state": {"method": "r²SCAN", "program": "dft", "energy_above_hull_meV_per_atom": 0, "magnetic_order": "none"}, "notes_on_the_results": {"notes": ["Without the coupling, the valence edge at Γ is a threefold level. With it, the edge there is fourfold, counting spins, and a twofold level lies 5.8 meV lower, which is the split-off energy.", "Without the coupling, the conduction edge at Γ is a threefold level. With it, the edge there is fourfold, counting spins, and a twofold level lies 14 meV higher, which is the split-off energy."]}, "run_times": {"this_property": ["r²SCAN+SOC single point with band energies (32 atoms, 3×3×3 k-mesh, with a search for the band edges over many further k-points): 6 s on 16 vCPUs (AMD EPYC)."]}}